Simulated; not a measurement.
{"formula": "Na3PuO4(OH)2", "space_group": "Fdd2", "property": "band gap", "method": {"name": "HSE06, without phonons or spin–orbit coupling", "program": "dft", "known_error": "We have no test on such magnets, and in our tests on four magnetic dioxides of actinides HSE06 missed the measured gap by 0.3 eV on average."}, "notes": ["The least direct gap is taken within one spin.", "HSE06's band edges were sought on its k-mesh, at points where the ground state's bands lie at or near their edges, and where its own levels pointed to a narrower gap. So a place that symmetry doesn't fix is usually taken from those bands, and is only rough.", "Spin–orbit coupling, which is left out, splits a partly filled f shell, and may change this gap markedly.", "Coordinates of k are in the reciprocal axes of the conventional cell.", "The remaining notes are on the crystal's structure and ground state.", "A partly filled 5f shell has several states in r²SCAN, and a calculation can end in one that is up to 0.1 eV per atom above the lowest, with another gap and another ranking of the magnetic orders.", "r²SCAN puts the filled 5f levels of plutonium too high and the empty ones too low, so the real gap may be much wider than r²SCAN's, as it was by 1.5 to 2 eV in our tests of three dioxides.", "r²SCAN can choose the wrong magnetic order, or give one to a crystal that really has none."], "caution": "The crystal's structure or ground state is in some doubt; see the notes after the results.", "values": {"band_gap_eV": 3.61, "gap_type": "between opposite spins", "valence_top_at": "zone-boundary point k = (0, 1, 0)", "conduction_bottom_at": "zone-boundary point k = (0, 1, 1)", "least_direct_gap_eV": 3.76, "least_direct_gap_at": "near k = (0, 0.94, 0)", "band_gap_with_spin_orbit_eV": null}, "structure": {"cell": {"a": 5.915, "b": 19.963, "c": 10.188}, "sites": [["Na", "8a", 0, 0, 0], ["Na", "16b", -0.0042, 0.091, 0.6578], ["Pu", "8a", 0, 0, 0.3349], ["O", "16b", 0.0572, 0.1793, 0.0976], ["O", "16b", 0.1066, 0.1977, 0.715], ["O", "16b", 0.1089, 0.1981, 0.4535], ["H", "16b", 0.004, 0.1376, 0.1356]], "relaxed_in": "r²SCAN", "starting_structure": "a guess, made by putting other elements into another crystal's structure, and relaxing or resizing it with learned potentials"}, "ground_state": {"method": "r²SCAN", "program": "dft", "energy_above_hull_meV_per_atom": 0, "band_gap_eV": 2.3, "band_gap_with_spin_orbit_eV": 1.84, "magnetic_order": "ferromagnetic", "kind_of_order_is_decided_in_this_method": false}, "notes_on_the_results": {"notes": ["The valence top is in the minority spin, and the conduction bottom in the other.", "HSE06 with spin–orbit coupling isn't set up here for magnets. The change that the coupling makes in r²SCAN would leave a gap of 3.15 eV, but what it does to this partly filled shell there needn't hold in HSE06.", "The remaining notes are on the crystal's structure and ground state.", "The ground state's moments on plutonium are the spins alone, without the orbital moments that spin–orbit coupling brings. The real moments on plutonium, and their order, may be quite different, or they may vanish.", "The magnetic order is undecided, since the lowest states are too close to rank with confidence."]}, "run_times": {"this_property": ["HSE06 single point with band energies, 2 runs (24 atoms, 24 k-points, bands at 3 k-points, spin-polarised): 4.3 to 6.7 min each on 16 vCPUs (Intel Xeon).", "PBEsol+U single point, 2 runs (24 atoms, 15 k-points, spin-polarised): 51 to 67 s each on 4 vCPUs (Intel Xeon).", "PBEsol+U search for the lowest filling of the orbitals (24 atoms, 15 k-points, spin-polarised, light settings): 57 s on 4 vCPUs (Intel Xeon).", "Together these used 3.1 vCPU-hours."]}}